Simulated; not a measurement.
{"formula": "Tl2Mn2TiS6", "space_group": "C2/m", "property": "orbital make-up of the electronic states", "method": {"name": "r²SCAN, with Löwdin's projections of the states", "program": "our DFT code", "known_error": "In our tests on 61 crystals, our DFT code and VASP agreed within 0.05 eV on a centre and 1 point on a share nine times in ten, but another choice of orbitals often changes a share by 10 to 60% of itself, and typically moves a centre by 0.1 eV, or by 0.3 for an early metal's d and 0.7 for a metal's p."}, "notes": ["Our DFT code projects the states on free atoms' orbitals, made orthogonal by Löwdin's method, and our own script averages over energy, so counts and shares are approximate.", "A shell's centre is the mean energy of the middle 80% of its filled states, over all its element's atoms, and its marks are the means around their 10% and 90% points. Its count includes its share of the bonds, so a formally empty shell has one too.", "Energies are from the Fermi level, and states are counted down to −12 eV, or −17 for Tl 6s, Tl 6p, Ti 3d and S 3p. A shell may have gaps between its marks, so its centre is a mean and needn't be a level. Weight in a distant band can pull a mark far out, and the centre too.", "Densities of states are of both spins, and are converged to about 5%, except beside narrow peaks and in dips. Those at the Fermi level are averaged over about 0.1 eV, so beside a steep edge they take in its tail.", "The rest of the states lies in shells that aren't named, such as most elements' outer s, or in no orbital, as between the atoms. Most metals' empty p shells aren't projected on, so their neighbours' counts and shares take in part of that weight.", "These states are calculated without spin–orbit coupling, which would split Tl 6p.", "The remaining notes are on the crystal's structure and ground state.", "Without a U, r²SCAN can turn an insulating sulfide or selenide with moments into a metal, as r²SCAN did GaV₄S₈ in our tests, though most such metals had no gap in HSE06 either.", "r²SCAN can give a metal moments that are too large, or that the real one lacks, and can choose the wrong order."], "values": {"filled_shells": {"Tl 6s": {"electrons_per_atom": 1.8, "centre_eV": -5.13, "lower_mark_eV": -7.0, "upper_mark_eV": -1.8}, "Tl 6p": {"electrons_per_atom": 1.0, "centre_eV": null, "lower_mark_eV": null, "upper_mark_eV": -1.3}, "Mn 3d": {"electrons_per_atom": 5.2, "centre_eV": -3.57, "lower_mark_eV": -4.9, "upper_mark_eV": -1.7}, "Ti 3d": {"electrons_per_atom": 2.5, "centre_eV": -3.41, "lower_mark_eV": null, "upper_mark_eV": -1.2}, "S 3p": {"electrons_per_atom": 4.7, "centre_eV": -3.29, "lower_mark_eV": -5.4, "upper_mark_eV": -1.3}}, "states_at_the_fermi_level_per_eV_per_atom": 0.44, "mean_states_per_eV_per_atom_in_ranges_from_the_fermi_level": {"−1.5 to 0 eV": 0.3, "−0.3 to 0 eV": 0.38, "0 to 0.3 eV": 0.43, "0 to 1.5 eV": 0.5}, "shares_at_the_fermi_level_percent": {"S 3p": 50, "Mn 3d": 26, "Ti 3d": 11, "Tl 6p": 6, "Tl 6s": 2, "the rest": 4}, "states_at_the_fermi_level_per_eV_per_atom_of_its_element": {"Tl 6s": 0.048, "Tl 6p": 0.13, "Mn 3d": 0.64, "Ti 3d": 0.54, "S 3p": 0.41}}, "structure": {"cell": {"a": 6.145, "b": 10.658, "c": 7.75, "beta": 104.91}, "sites": [["Tl", "4g", 0, 0.1659, 0], ["Mn", "4h", 0, 0.3323, 0.5], ["Ti", "2c", 0, 0, 0.5], ["S", "4i", 0.2735, 0, 0.3198], ["S", "8j", 0.2263, 0.165, 0.6797]], "relaxed_in": "r²SCAN", "starting_structure": "a calculated one from the Alexandria database"}, "ground_state": {"method": "r²SCAN", "program": "our DFT code", "energy_above_hull_meV_per_atom": 35, "magnetic_order": "ferromagnetic"}, "notes_on_the_results": {"notes": ["Part of Tl 6p lies far down, among the s bands, which pull its lower mark down to −13.3 eV, and can pull its centre too, which comes out at −5.87 eV, so neither is given as a value.", "Part of Ti 3d lies far down, among the s bands, which pull its lower mark down to −8.4 eV, so that isn't given as a value.", "Within 1.5 eV of the Fermi level the density of states, per eV and atom and averaged over about 0.1 eV, is highest (1.14) at +1.00 eV. It stays above half of that from +0.78 to +1.23 eV. Within 1.5 eV of the Fermi level it is lowest (0.12) at −0.65 eV."]}, "run_times": {"this_property": ["Our DFT code, r²SCAN single point with density of states (11 atoms, 245 k-points, 1,521-point k-mesh for the density of states, spin-polarised): 86 s on 16 vCPUs (Intel Xeon)."]}}